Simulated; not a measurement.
{"formula": "La2Rh3AuAs4", "space_group": "P-4m2", "property": "Bader charges", "method": {"name": "r²SCAN, with Bader's analysis of the density", "program": "our DFT code", "known_error": "In our tests on over 100 crystals, our DFT code's and VASP's mean charges of an element differed by 0.01 e in the median, and by about 0.3 e at most, in perchlorates, where our DFT code's match a calculation with all the electrons."}, "notes": ["Sites are numbered by element in the order of the structure's list, and are given only where an element's atoms differ by 0.05 e or more.", "A Bader charge is not an oxidation state: in a salt it's usually smaller, and in an alloy it also counts how the atoms share the space.", "Our own script averages the atoms' charges, and gives any maximum of the density on a bond between two like atoms of a non-metal or metalloid to those atoms.", "Electrons between the atoms, as in an electride, count as an atom's unless the density has a maximum there.", "The values leave out spin–orbit coupling."], "structure": {"cell": {"a": 4.405, "c": 9.925}, "sites": [["La", "2g", 0, 0.5, 0.256], ["Rh", "1a", 0, 0, 0], ["Rh", "2g", 0, 0.5, 0.6114], ["Au", "1b", 0.5, 0.5, 0], ["As", "1c", 0.5, 0.5, 0.5], ["As", "1d", 0, 0, 0.5], ["As", "2g", 0, 0.5, 0.8575]], "relaxed_in": "r²SCAN", "starting_structure": "a calculated one from the Alexandria database"}, "values": {"mean_charges_e": {"La": 1.62, "Rh": -0.49, "Au": -0.49, "As": -0.32}, "charges_of_unlike_sites_e": {"Rh1": -0.39, "Rh2": -0.54, "As1": -0.27, "As2": -0.26, "As3": -0.38}, "mean_basin_volumes_Å3": {"La": 21.1, "Rh": 18.6, "Au": 21.0, "As": 18.4}}, "ground_state": {"method": "r²SCAN", "program": "our DFT code", "energy_above_hull_meV_per_atom": 50, "magnetic_order": "none"}, "run_times": {"this_property": ["Our DFT code, r²SCAN single point with Bader charges (10 atoms, 486 k-points): 63 s on 4 vCPUs (AMD EPYC)."]}}